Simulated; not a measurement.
{"formula": "LiAc2BiO6", "space_group": "P2_1/c", "property": "relaxed structure and formation energy", "method": {"name": "r²SCAN", "program": "dft", "known_error": "On oxides and halides in our tests, it missed measured formation enthalpies by 0.07 eV per atom and volumes by 1% on average."}, "notes": ["A learned potential took the relaxation's first steps, and DFT finished it. No distortion of lower symmetry was looked for, except any that an order of spins or orbitals brings, so the crystal may be unstable against one.", "The values with spin–orbit coupling rest on a further run, with no atom moved. All the others leave it out. In our tests on four compounds of Pb, formation energies lay 0.12 eV per atom below measured enthalpies on average without the coupling, and 0.03 below with it.", "The hull is built from a list of measured and predicted phases of these elements, in the same method. Most of those were relaxed by a learned potential and then loosely by DFT, which in a few left the potential's cell as it was.", "Without spin–orbit coupling, which lowers free atoms of Tl, Pb, Bi and Po, the cohesive energy is too high.", "A label such as O1 counts that element's sites, in the structure's order.", "The formation energy is relative to bcc Li, rhombohedral Bi, fcc Ac and O₂ molecules.", "Our list of phases has no other structure of this formula, so none was compared.", "Actinium has no stable isotope, so this crystal is radioactive.", "The gap in r²SCAN is typically 20 to 30% too narrow, by our tests."], "structure": {"cell": {"a": 5.843, "b": 5.945, "c": 10.095, "beta": 125.07}, "sites": [["Li", "2a", 0, 0, 0], ["Bi", "2d", 0.5, 0, 0.5], ["Ac", "4e", 0.2394, 0.0444, 0.749], ["O", "4e", 0.169, 0.2028, 0.4558], ["O", "4e", 0.2518, 0.7141, 0.453], ["O", "4e", 0.3392, 0.0258, 0.2537]], "relaxed_in": "r²SCAN", "before_relaxation": {"source": "a calculated one from the Alexandria database", "space_group": "P2_1/c", "cell": {"a": 5.883, "b": 6.084, "c": 10.163, "beta": 124.87}, "sites": [["Li", "2a", 0, 0, 0], ["Bi", "2d", 0.5, 0, 0.5], ["Ac", "4e", 0.2361, 0.0538, 0.749], ["O", "4e", 0.1586, 0.1965, 0.4516], ["O", "4e", 0.2521, 0.7105, 0.447], ["O", "4e", 0.3491, 0.0342, 0.253]]}}, "values": {"formation_energy_eV_per_atom": -2.568, "energy_above_hull_meV_per_atom": 0, "cohesive_energy_eV_per_atom": 5.36, "band_gap_eV": 2.68, "gap_is_direct": false, "least_direct_gap_eV": 3.01, "density_g_per_cm3": 8.86, "volume_Å3_per_atom": 14.35, "magnetic_order": "none", "formation_energy_with_spin_orbit_eV_per_atom": -2.52, "band_gap_with_spin_orbit_eV": 2.69, "least_direct_gap_with_spin_orbit_eV": 2.98, "dimensions_of_bonding": 3, "is_polar": false, "nearest_neighbours_Å": {"Bi–O": 2.1, "Li–O": 2.16, "Ac–O": 2.51}, "neighbours": {"Li": "6 O (2 at 2.16 and 4 at 2.19 Å) [LiO₆ octahedron]", "Bi": "6 O at 2.10 Å [BiO₆ octahedron]", "Ac": "8 O at 2.51 to 2.94 Å [2 more O at 3.39 to 3.43 Å]", "O1": "1 Bi at 2.10 Å, 1 Li at 2.19 Å and 3 Ac (1 at 2.54, 1 at 2.79 and 1 at 2.90 Å)", "O2": "1 Bi at 2.10 Å, 1 Li at 2.19 Å and 3 Ac (1 at 2.54, 1 at 2.78 and 1 at 2.94 Å)", "O3": "1 Bi at 2.10 Å, 1 Li at 2.16 Å and 2 Ac at 2.51 and 2.62 Å"}, "shortest_distances_of_other_pairs_Å": {"Li–Ac": 3.4, "Bi–Ac": 3.41}, "lowest_mixture_of_other_formulas": [{"formula": "Ac3BiO7", "space_group": "Cmcm", "share_of_atoms": 0.733, "formation_energy_eV_per_atom": -2.891, "structure_is_by_analogy": true}, {"formula": "Li3BiO4", "space_group": "P4_2/mnm", "share_of_atoms": 0.267, "formation_energy_eV_per_atom": -1.675, "structure_is_from": "the Materials Project"}], "energy_above_that_mixture_meV_per_atom": -1}, "notes_on_the_results": {"notes": ["Through its 6 O, Li shares faces with 2 Ac, edges with 4 Ac, and corners with 6 Bi and 2 Ac. Through its 6 O, Bi shares faces with 2 Ac, edges with 4 Ac, and corners with 6 Li and 2 Ac. Through its 8 O, Ac shares faces with 1 Li and 1 Bi, edges with 2 Li, 2 Bi and 4 Ac, and corners with 1 Li, 1 Bi and 6 Ac.", "No moments survive from a start with parallel spins.", "The band gap is indirect, from the zone-boundary point k = (0.5, 0, 0) to Γ. The least direct gap lies at Γ. Here k is in the reciprocal axes of the conventional cell."]}, "run_times": {"relaxation_and_ground_state": ["The learned potential PET-MAD, first guess at the structure, which DFT may not use (20 atoms): 12 s on 4 vCPUs (Intel Xeon).", "r²SCAN single point, 2 runs (20 atoms): 27 s (24 k-points) and 2.1 min (36 k-points, spin-polarised) on 4 vCPUs (Intel Xeon).", "r²SCAN single point (20 atoms, 150 k-points): 17 s on 16 vCPUs (Intel Xeon).", "r²SCAN relaxation (20 atoms, 36 k-points, 7 steps): 70 s on 16 vCPUs (Intel Xeon).", "r²SCAN single point with band energies (20 atoms, 36 k-points, bands at 97 k-points): 33 s on 16 vCPUs (Intel Xeon).", "r²SCAN single point with band energies (20 atoms, 36 k-points, bands at 20 k-points): 37 s on 4 vCPUs (Intel Xeon).", "r²SCAN+SOC single point with band energies (20 atoms, 24 k-points, bands at 14 k-points): 84 s on 16 vCPUs (Intel Xeon).", "Together these used 68 vCPU-minutes."]}}